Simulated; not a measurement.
{"formula": "Li2Ni(CO3)2", "space_group": "P2_1/c", "property": "effective masses", "method": {"name": "r²SCAN+U without spin–orbit coupling or phonons, as the bare bands' conductivity masses, averaged over each edge's carriers at 300 K", "program": "The DFT code and BoltzTraP2 26.3.1"}, "notes": ["A carrier's mass is the harmonic mean over directions.", "The distance to the next band is the least at one k-point, among the states within 0.1 eV of the edge.", "A density-of-states mass is that of one band with both spins which would hold as many carriers.", "The moments are held in their order, which a real crystal may have lost at 300 K. Another order, even of nearly the same energy, can halve or double a heavy mass.", "Values are capped at 50 mₑ. A heavier mass is only rough, and the interpolation's noise can make it far too light.", "These masses can depend strongly on the U, and with the same U two codes differed by a quarter in one of our tests. Real carriers in such a crystal may hop as small polarons, which are left out.", "Coordinates of k are in the reciprocal axes of the conventional cell.", "The remaining notes are on the crystal's structure and ground state.", "In our tests on oxides of divalent Mn or Ni, the gap in r²SCAN with a U was mostly too narrow, by up to 1.8 eV.", "r²SCAN+U can choose the wrong magnetic order, or give one to a crystal that really has none."], "caution": "Some of these results are doubtful; see the notes after them.", "values": {"electron_mass_mₑ": 24, "electron_masses_by_direction_mₑ": {"along b": 14, "along c": 20, "normal to the bc plane": "over 50"}, "electron_density_of_states_mass_mₑ": 21, "effective_density_of_conduction_states_at_300_K_per_cm3": 2.4e+21, "conduction_bottom_at": "near k = (0.5, 0.25, 0)", "distance_to_the_next_conduction_band_of_its_spin_eV": 0.0, "distance_to_the_conduction_bottom_of_the_other_spin_eV": 1.66, "hole_mass_mₑ": 5.9, "hole_masses_by_direction_mₑ": {"along b": 2.7, "at 7° from c": 9.8, "at 7° from the normal to the bc plane": 30}, "hole_density_of_states_mass_mₑ": 4.3, "effective_density_of_valence_states_at_300_K_per_cm3": 2.2e+20, "valence_top_at": "zone-boundary point k = (0.5, 0, 0)", "distance_to_the_next_valence_band_of_its_spin_eV": 0.0, "distance_to_the_valence_top_of_the_other_spin_eV": 0.76}, "structure": {"cell": {"a": 5.044, "b": 7.728, "c": 6.125, "beta": 112.79}, "sites": [["Li", "4e", 0.3563, 0.0524, 0.662], ["Ni", "2a", 0, 0, 0], ["C", "4e", 0.1531, 0.7377, 0.8674], ["O", "4e", 0.088, 0.2452, 0.6073], ["O", "4e", 0.256, 0.5911, 0.8363], ["O", "4e", 0.2904, 0.6199, 0.3835]], "relaxed_in": "r²SCAN+U (U = 2.4 eV on Ni)", "starting_structure": "a calculated one from the Materials Project"}, "ground_state": {"method": "r²SCAN+U", "program": "dft", "energy_above_hull_meV_per_atom": 55, "magnetic_order": "ferromagnetic", "kind_of_order_is_decided_in_this_method": false}, "notes_on_the_results": {"notes": ["Electrons, whose edge lies at a point near k = (0.5, 0.25, 0): 13.8 mₑ along b, 19.6 along c and 530 normal to the bc plane, with a harmonic mean of 23.9. Their density-of-states mass, that of one band with both spins which would hold as many carriers as all their valleys do, is 21.2 mₑ. At the edge's own wavevector, the next band of its spin lies 0.11 eV higher. Among the states within 0.1 eV of the edge, that vertical distance falls to zero. The other spin's edge lies about 1.66 eV higher.", "The interpolation failed our checks on a uniform k-mesh of 280 points, so these masses are from one of 700, with any finer points near the band edges.", "The remaining notes are on the crystal's structure and ground state.", "The crystal's relaxation began in space group P1 with 22 atoms in the primitive cell, and ended within 0.03 Å of the higher symmetry of space group P2_1/c.", "The magnetic order is undecided, since the lowest states are too close to rank with confidence."], "on_the_method": {"known_error": "We have no test on magnets or on bands as narrow as its electrons' and holes', whose masses depend strongly on the functional and the U, and whose real carriers often hop as small polarons."}}, "run_times": {"this_property": ["r²SCAN+U single point with band energies, 12 runs (22 atoms, 192 k-points, spin-polarised): from 13 s (bands at 87 k-points) to 57 s (bands at 424 k-points) on 16 vCPUs, summing to 7.3 min.", "BoltzTraP2, band interpolation and Boltzmann transport, 2 runs (22 atoms, 6 bands): 12 s (487 irreducible k-points) and 51 s (1,373 irreducible k-points) on 4 vCPUs (AMD EPYC).", "Together these used 2.0 vCPU-hours."]}}